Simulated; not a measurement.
{"material": "amorphous SiO₂/largely crystalline HfO₂ with an oxide layer of 50% Sr and 50% Zr", "family": "dipole layers between amorphous silica and largely crystalline hafnia", "design": {"dopant": "Zr", "codopant": "Sr", "share": 50}, "added_cations_1e14_per_cm2": {"Sr": 3.63, "Zr": 3.63}, "method": "Learned potentials made this structure. NEP89 quenched the two films, and PET-MAD relaxed them, and then, with every mass set to 25 u, melted the middle of the stack at 5000 K, held it at 3200 K for 4.5 ps, cooled it to 1400 K in 9 ps and then to 100 K, and relaxed it. r²SCAN at 500 eV (PAW, Γ point, dipole correction) then relaxed it for up to 12 steps, towards 0.12 eV/Å. Atoms tagged 0 stayed where the potentials put them, and those tagged 2 moved as one body. The undoped stacks' and crystalline oxides' values were calculated beforehand in the DFT code, with the same PAW files. A threshold shift is the vacuum step of a blank, which is the same stack with a layer of HfO₂, less this stack's.", "check_against_measurements": "This method missed its check: for six elements, differences between mean shifts were 0.32 V off, where 0.25 was allowed and predicting no change gives 0.44. That supports a large change's direction, and not its size. The other quantities are unchecked. Measured with Sr alone, in other stacks: the most negative of five caps of unknown dose (Kirsch et al., Applied Physics Letters, 2008), whose shifts were 0.25 to 0.6 V in size (Sivasubramani et al., VLSI Symposium 2007). No measured shift was compared for Zr.", "limits": "There is no silicon channel, gate metal or fixed charge, and the layer was put at the interface by hand. The potentials have no explicit long-range electrostatics. PET-MAD's energies favour large dipoles more than r²SCAN's do, so it probably exaggerates differences between layers. The slab's free faces can set its gap. The melt's height is fixed by an assumed volume for each oxide, which the added thickness mostly repeats.", "note": "This is one small glass. Its step scatters from glass to glass by 0.6 to 1.2 V, depending on the layer, so only the mean of many is a prediction. A state's shares are as the DFT code divides it among the atoms, and another division would give other shares.", "zero_of_the_shifts": "The blank only adds HfO₂ to HfO₂, which should shift nothing, yet its vacuum step lies 0.26 ± 0.05 V from that of the stack with no layer, for an unknown cause. So the zero of these shifts is unsure by about that much, and those from the blank were mostly more negative than the measured ones.", "threshold_shift_of_all_cells_V": {"mean": -0.602, "standard_error": 0.078, "cells": 128, "mean_from_the_stack_with_no_layer": -0.338}, "r2SCAN": {"vacuum_step_hafnia_less_silica_eV": -1.141, "slab_gap_eV": 4.34, "highest_filled_state_shares": {"O": 0.95, "Si": 0.0, "Hf": 0.04, "Sr": 0.0, "Zr": 0.01}, "lowest_empty_state_shares": {"O": 0.34, "Si": 0.02, "Hf": 0.05, "Sr": 0.01, "Zr": 0.58}, "threshold_shift_V": -0.862, "largest_force_left_eV_per_angstrom": 0.082, "dopants": {"Sr": {"effective_coordination_number": 5.07, "oxygen_bond_angstrom": 2.532, "share_of_its_oxygens_on_Si": 0.74, "share_of_its_oxygens_on_Hf": 0.16}, "Zr": {"effective_coordination_number": 5.13, "oxygen_bond_angstrom": 2.068, "share_of_its_oxygens_on_Si": 0.5, "share_of_its_oxygens_on_Hf": 0.39}}, "Si_O_Si_bridges": 43, "oxygens_on_one_Si": 11, "O_O_bonds": 0}, "structure_from_the_learned_potentials": {"cell_angstrom": [10.5, 10.5, 30.0], "elements": "O O Si O Si Si Si O O O O Si O O O O O O O Si O Si O Si O Si Si O O Si O Si O O O O O Si O O Si O Si Si O O Si O O O O Si Si O O O Si O Si O O O O O O O O Si O Si Si O Hf O O Hf O Hf O O Hf O Hf O O O O O Hf Hf O O Hf O O O O Hf O O Hf O O O O O O O Hf Hf O O O O Hf O Hf O Hf Hf O O Hf Hf Hf O O Hf O O Hf O Hf O O O O Hf O Hf O O O O O O O O Sr O O O O Sr Zr O O Zr Zr Sr O Zr O Sr", "tags": "01110001101101101001010101101101101111000100010111111011000110001001110122111111122221211221121121211211112212212122222112221121222221112211212111111111111111111111", "positions_angstrom": [[1.367, 3.552, 9.358], [1.269, 5.146, 11.391], [6.908, 4.824, 9.877], [5.507, 2.673, 12.196], [2.68, 0.043, 7.563], [1.785, 3.06, 7.862], [7.221, 2.867, 6.247], [6.963, 9.29, 14.473], [9.343, 10.136, 11.143], [1.906, 1.447, 7.795], [7.139, 8.922, 11.804], [6.997, 8.239, 13.258], [5.672, 4.278, 8.95], [2.52, 7.175, 12.527], [5.716, 7.237, 13.111], [3.459, 10.0, 8.909], [2.694, 4.487, 15.383], [0.466, 3.497, 6.937], [2.461, 7.602, 8.888], [3.135, 2.869, 15.391], [6.526, 1.433, 5.846], [3.706, 8.545, 15.223], [8.234, 2.994, 7.599], [7.761, 10.054, 10.835], [9.153, 5.465, 6.869], [5.756, 5.659, 12.701], [7.053, 2.463, 11.662], [6.089, 9.77, 7.08], [7.057, 0.953, 11.17], [9.83, 7.776, 13.875], [8.081, 5.749, 9.187], [0.187, 9.187, 11.288], [0.229, 2.884, 11.932], [5.876, 3.805, 6.46], [0.45, 6.513, 13.635], [0.117, 7.503, 11.297], [6.285, 5.616, 11.16], [1.395, 3.584, 10.99], [10.291, 7.312, 8.182], [7.688, 7.738, 7.657], [4.943, 3.433, 7.77], [3.708, 9.236, 13.667], [8.811, 6.591, 7.99], [9.366, 3.856, 6.717], [3.839, 0.305, 6.415], [4.007, 8.579, 11.027], [5.399, 0.698, 6.812], [2.916, 3.092, 11.334], [8.88, 5.671, 17.229], [7.551, 3.482, 10.524], [1.953, 1.963, 15.955], [1.096, 6.53, 12.1], [9.699, 2.884, 13.291], [5.242, 8.067, 8.87], [10.064, 1.717, 14.313], [4.626, 2.738, 15.961], [3.756, 8.474, 9.441], [8.5, 3.417, 5.327], [6.584, 8.789, 8.247], [3.312, 2.498, 13.748], [10.121, 6.337, 19.262], [1.533, 9.385, 7.266], [3.312, 3.668, 7.56], [7.314, 9.8, 9.296], [8.11, 2.582, 12.885], [0.505, 9.265, 9.659], [5.182, 1.82, 8.002], [3.026, 8.705, 12.281], [9.69, 4.283, 14.134], [4.021, 3.29, 12.509], [1.046, 8.33, 8.445], [1.751, 9.662, 11.875], [8.388, 9.645, 23.138], [4.89, 0.58, 24.666], [6.917, 6.875, 15.927], [1.413, 0.028, 19.343], [1.336, 9.388, 21.04], [4.867, 5.362, 19.566], [8.278, 6.817, 20.725], [4.908, 9.398, 21.009], [10.092, 2.662, 20.474], [10.136, 5.513, 22.857], [1.384, 4.394, 23.142], [3.138, 0.257, 22.854], [3.137, 5.504, 22.848], [10.128, 0.927, 18.668], [10.138, 0.262, 22.846], [6.518, 4.045, 19.039], [1.499, 5.336, 19.308], [6.638, 6.98, 24.239], [1.386, 0.579, 24.667], [7.624, 3.641, 16.007], [4.75, 0.131, 19.388], [1.384, 3.021, 24.617], [3.212, 4.057, 19.029], [10.376, 3.82, 18.882], [4.883, 3.022, 24.621], [8.22, 5.359, 19.234], [3.136, 2.978, 22.66], [8.397, 9.353, 20.698], [6.626, 2.636, 20.5], [8.385, 5.833, 24.673], [2.094, 8.545, 15.522], [1.423, 4.116, 20.986], [3.252, 6.513, 19.033], [1.29, 1.557, 20.727], [10.137, 8.236, 22.66], [6.637, 8.234, 22.656], [6.628, 8.009, 20.439], [10.138, 6.983, 24.245], [4.888, 5.831, 24.662], [4.922, 6.862, 20.919], [10.138, 2.986, 22.659], [8.42, 4.088, 20.902], [3.138, 6.978, 24.235], [3.138, 8.23, 22.652], [10.139, 1.729, 24.24], [6.639, 0.261, 22.849], [6.638, 1.727, 24.244], [3.072, 2.686, 20.524], [4.768, 9.267, 16.174], [8.389, 0.579, 24.666], [1.387, 9.644, 23.138], [3.138, 1.727, 24.245], [10.139, 7.916, 20.594], [4.865, 4.086, 21.072], [8.387, 8.274, 24.612], [3.147, 7.94, 20.546], [4.887, 8.272, 24.61], [8.39, 3.021, 24.614], [4.887, 4.389, 23.142], [6.638, 5.509, 22.85], [8.388, 4.396, 23.144], [3.12, 9.302, 19.076], [4.82, 1.596, 20.823], [6.203, 9.226, 18.772], [1.39, 8.273, 24.611], [4.889, 9.643, 23.138], [7.705, 0.156, 16.842], [8.165, 0.061, 18.843], [1.39, 5.832, 24.668], [8.386, 1.567, 20.459], [6.632, 2.982, 22.663], [1.443, 6.817, 20.788], [3.888, 6.908, 15.266], [8.351, 7.24, 13.456], [3.057, 1.268, 18.975], [6.457, 1.233, 18.964], [5.216, 5.033, 16.125], [10.293, 9.118, 13.175], [1.25, 6.121, 17.173], [6.493, 6.508, 18.935], [0.329, 8.773, 18.82], [10.18, 2.662, 16.655], [1.928, 6.353, 15.365], [4.292, 4.885, 12.767], [9.929, 7.728, 15.474], [10.006, 7.426, 17.453], [8.189, 5.271, 15.217], [1.424, 0.304, 14.219], [6.624, 4.94, 13.852], [6.781, 8.758, 16.56], [8.411, 8.496, 17.958], [6.674, 1.576, 15.159]]}, "structure_after_r2SCAN": {"cell_angstrom": [10.5, 10.5, 30.0], "elements": "O O Si O Si Si Si O O O O Si O O O O O O O Si O Si O Si O Si Si O O Si O Si O O O O O Si O O Si O Si Si O O Si O O O O Si Si O O O Si O Si O O O O O O O O Si O Si Si O Hf O O Hf O Hf O O Hf O Hf O O O O O Hf Hf O O Hf O O O O Hf O O Hf O O O O O O O Hf Hf O O O O Hf O Hf O Hf Hf O O Hf Hf Hf O O Hf O O Hf O Hf O O O O Hf O Hf O O O O O O O O Sr O O O O Sr Zr O O Zr Zr Sr O Zr O Sr", "tags": "01110001101101101001010101101101101111000100010111111011000110001001110122111111122221211221121121211211112212212122222112221121222221112211212111111111111111111111", "positions_angstrom": [[1.367, 3.552, 9.358], [1.332, 5.119, 11.368], [6.918, 4.808, 9.866], [5.487, 2.665, 12.142], [2.68, 0.043, 7.563], [1.785, 3.06, 7.862], [7.221, 2.867, 6.247], [6.894, 9.249, 14.394], [9.327, 10.136, 11.114], [1.906, 1.447, 7.795], [7.122, 8.871, 11.746], [6.934, 8.188, 13.193], [5.672, 4.278, 8.95], [2.484, 7.182, 12.498], [5.639, 7.208, 13.043], [3.459, 10.0, 8.909], [2.626, 4.466, 15.3], [0.466, 3.497, 6.937], [2.461, 7.602, 8.888], [3.076, 2.853, 15.329], [6.526, 1.433, 5.846], [3.608, 8.531, 15.204], [8.234, 2.994, 7.599], [7.747, 10.038, 10.831], [9.153, 5.465, 6.869], [5.69, 5.628, 12.657], [7.035, 2.448, 11.624], [6.089, 9.77, 7.08], [7.03, 0.921, 11.196], [9.758, 7.696, 13.781], [8.081, 5.749, 9.187], [0.154, 9.162, 11.277], [0.2, 2.895, 11.907], [5.876, 3.805, 6.46], [0.395, 6.461, 13.545], [0.105, 7.466, 11.221], [6.3, 5.587, 11.148], [1.39, 3.554, 10.978], [10.291, 7.312, 8.182], [7.688, 7.738, 7.657], [4.943, 3.433, 7.77], [3.644, 9.235, 13.658], [8.811, 6.591, 7.99], [9.366, 3.856, 6.717], [3.839, 0.305, 6.415], [3.986, 8.596, 11.025], [5.399, 0.698, 6.812], [2.892, 3.002, 11.288], [8.745, 5.655, 17.14], [7.548, 3.442, 10.469], [1.889, 1.939, 15.865], [1.087, 6.509, 12.036], [9.667, 2.878, 13.256], [5.242, 8.067, 8.87], [10.007, 1.678, 14.241], [4.556, 2.73, 15.926], [3.756, 8.474, 9.441], [8.5, 3.417, 5.327], [6.584, 8.789, 8.247], [3.31, 2.477, 13.701], [9.974, 6.311, 19.158], [1.533, 9.385, 7.266], [3.312, 3.668, 7.56], [7.314, 9.8, 9.296], [8.079, 2.613, 12.847], [0.505, 9.265, 9.659], [5.182, 1.82, 8.002], [2.988, 8.71, 12.264], [9.666, 4.265, 14.12], [3.994, 3.257, 12.449], [1.046, 8.33, 8.445], [1.708, 9.656, 11.867], [8.239, 9.603, 22.994], [4.741, 0.538, 24.521], [6.831, 6.857, 15.825], [1.276, 0.009, 19.21], [1.195, 9.35, 20.897], [4.717, 5.35, 19.461], [8.123, 6.793, 20.591], [4.762, 9.369, 20.852], [9.959, 2.642, 20.349], [9.986, 5.471, 22.712], [1.234, 4.352, 22.998], [2.989, 0.215, 22.709], [2.987, 5.462, 22.703], [10.003, 0.899, 18.514], [9.989, 0.22, 22.701], [6.376, 4.026, 18.904], [1.355, 5.311, 19.194], [6.488, 6.938, 24.094], [1.236, 0.537, 24.522], [7.566, 3.601, 15.942], [4.612, 0.109, 19.23], [1.234, 2.979, 24.472], [3.059, 4.037, 18.908], [10.251, 3.797, 18.754], [4.733, 2.98, 24.476], [8.066, 5.34, 19.12], [2.986, 2.936, 22.516], [8.256, 9.327, 20.567], [6.479, 2.606, 20.351], [8.236, 5.79, 24.528], [1.992, 8.522, 15.484], [1.266, 4.072, 20.852], [3.115, 6.5, 18.903], [1.146, 1.518, 20.596], [9.987, 8.193, 22.515], [6.487, 8.192, 22.511], [6.48, 7.985, 20.303], [9.988, 6.941, 24.1], [4.738, 5.789, 24.517], [4.776, 6.835, 20.802], [9.989, 2.944, 22.514], [8.28, 4.056, 20.765], [2.988, 6.935, 24.09], [2.988, 8.188, 22.507], [9.989, 1.687, 24.096], [6.489, 0.219, 22.704], [6.489, 1.685, 24.099], [2.929, 2.65, 20.382], [4.664, 9.274, 16.143], [8.239, 0.537, 24.522], [1.238, 9.602, 22.993], [2.988, 1.685, 24.1], [9.999, 7.891, 20.467], [4.719, 4.036, 20.928], [8.237, 8.232, 24.467], [3.0, 7.923, 20.402], [4.737, 8.23, 24.465], [8.24, 2.979, 24.469], [4.737, 4.347, 22.997], [6.489, 5.466, 22.706], [8.238, 4.354, 22.999], [2.978, 9.279, 18.929], [4.678, 1.559, 20.668], [6.084, 9.204, 18.643], [1.24, 8.231, 24.466], [4.739, 9.601, 22.993], [7.599, 0.13, 16.732], [8.045, 0.049, 18.726], [1.24, 5.79, 24.523], [8.252, 1.547, 20.312], [6.483, 2.94, 22.518], [1.306, 6.786, 20.658], [3.797, 6.898, 15.241], [8.278, 7.167, 13.367], [2.911, 1.251, 18.835], [6.324, 1.216, 18.821], [5.148, 5.023, 16.096], [10.225, 9.048, 13.104], [1.116, 6.065, 17.079], [6.334, 6.49, 18.799], [0.205, 8.744, 18.69], [10.102, 2.635, 16.56], [1.839, 6.318, 15.3], [4.225, 4.864, 12.655], [9.844, 7.636, 15.374], [9.89, 7.395, 17.358], [8.111, 5.238, 15.16], [1.338, 0.248, 14.203], [6.512, 4.896, 13.83], [6.682, 8.738, 16.472], [8.297, 8.47, 17.845], [6.574, 1.574, 15.075]]}, "run_times": ["melt and quench of 2 cells with the learned potential PET-MAD, 64 runs (164 atoms): 3,184 to 4,962 s each on 4 vCPUs (AMD EPYC, Intel Xeon).", "r²SCAN relaxation, 128 runs (164 atoms): 120 to 1,260 s each on 16 vCPUs (AMD EPYC, Intel Xeon).", "HSE06 single point, 4 runs (164 atoms): 461 to 1,024 s each on 16 vCPUs (AMD EPYC, Intel Xeon)."]}